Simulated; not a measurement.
{"formula": "V2(HPO4)3(PO4)", "space_group": "P1", "property": "band gap", "method": {"name": "HSE06, without phonons or spin–orbit coupling", "program": "dft", "known_error": "In our tests on seven magnetic oxides of Ti or V, HSE06's gap was 0.9 to 2.2 eV wider than the measured one."}, "notes": ["The least direct gap is taken within one spin.", "HSE06 can hold up moments and open a false gap in a compound that is really a metal, as many with one d electron or a mixed valence are.", "Coordinates of k are in the reciprocal axes of the conventional cell.", "The remaining notes are on the crystal's structure and ground state.", "r²SCAN+U can choose the wrong magnetic order, or give one to a crystal that really has none.", "A U can give moments to a compound with one d electron that really has none, as it does the metal SrVO₃, and VO₂, whose ions really pair."], "caution": "The crystal's structure or ground state is in some doubt; see the notes after the results.", "structure": {"cell": {"a": 4.857, "b": 7.073, "c": 7.942, "alpha": 89.91, "beta": 90.37, "gamma": 104.14}, "sites": [["V", "1a", 0, 0, 0], ["V", "1a", 0.4976, 0.5041, 0.4959], ["H", "1a", 0.3366, 0.0726, 0.5961], ["H", "1a", 0.6533, 0.9361, 0.3956], ["H", "1a", 0.9566, 0.489, 0.9826], ["P", "1a", 0.1137, 0.7654, 0.655], ["P", "1a", 0.3813, 0.7297, 0.147], ["P", "1a", 0.6137, 0.2667, 0.8436], ["P", "1a", 0.8818, 0.2425, 0.3375], ["O", "1a", 0.0537, 0.8306, 0.8322], ["O", "1a", 0.1567, 0.3489, 0.4272], ["O", "1a", 0.1894, 0.8796, 0.1518], ["O", "1a", 0.2307, 0.5455, 0.0649], ["O", "1a", 0.2303, 0.9477, 0.5464], ["O", "1a", 0.3118, 0.6304, 0.665], ["O", "1a", 0.3453, 0.1694, 0.9437], ["O", "1a", 0.473, 0.7096, 0.3311], ["O", "1a", 0.5205, 0.2968, 0.6627], ["O", "1a", 0.6565, 0.8371, 0.0527], ["O", "1a", 0.6849, 0.3784, 0.3267], ["O", "1a", 0.7615, 0.0602, 0.4456], ["O", "1a", 0.7602, 0.4615, 0.9227], ["O", "1a", 0.8128, 0.1272, 0.8393], ["O", "1a", 0.8385, 0.6574, 0.5666], ["O", "1a", 0.9438, 0.1766, 0.1609]], "relaxed_in": "r²SCAN+U (U = 1 eV on V)", "starting_structure": "a calculated one from the Alexandria database"}, "values": {"band_gap_eV": 2.26, "gap_type": "indirect", "valence_top_at": "zone-boundary point k = (0.5, 0, 0)", "conduction_bottom_at": "zone-boundary point k = (0.5, −0.5, 0)", "least_direct_gap_eV": 2.34, "least_direct_gap_at": "zone-boundary point k = (0, 0.5, −0.5)", "sizes_of_the_largest_moments_within_atomic_spheres_μB": {"V": 0.79}}, "ground_state": {"method": "r²SCAN+U", "program": "dft", "energy_above_hull_meV_per_atom": 46, "band_gap_eV": 0.92, "magnetic_order": "ferromagnetic", "kind_of_order_is_decided_in_this_method": false}, "notes_on_the_results": {"notes": ["Both edges belong to the majority spin.", "The remaining notes are on the crystal's structure and ground state.", "The magnetic order is undecided, since the lowest states are too close to rank with confidence.", "The gap depends on the order: in r²SCAN+U and on the same k-points, another state, with opposed spins and no net moment, has a gap that is 0.07 eV wider."]}, "run_times": {"this_property": ["HSE06 single point with band energies (25 atoms, 32 k-points, bands at 5 k-points, spin-polarised): 2.3 min on 16 vCPUs (Intel Xeon)."]}}